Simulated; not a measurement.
{"formula": "Ba2MgAg4In3", "space_group": "P-4m2", "property": "relaxed structure and formation energy", "method": {"name": "r²SCAN", "program": "dft", "known_error": "On alloys and other crystals with few anions or none in our tests, it missed measured formation enthalpies by 0.05 eV per atom and volumes by 1.5% on average. Its competing phases and elements may have used any of our builds. Put on one zero, their energies agreed within 0.13 meV per atom in nine of ten, but about one magnetic run in fifty ended in another state."}, "notes": ["The hull is built from a list of measured and predicted phases of these elements, in the same method. Most of those were relaxed by a learned potential and then loosely by DFT, which in a few left the potential's cell as it was.", "In our tests the cohesive energies of 22 transition metals missed by 0.4 eV per atom on average, and a compound carries its elements' errors in proportion.", "The states at the Fermi level are averaged over about 0.1 eV.", "A label such as Ag1 counts that element's sites, in the structure's order.", "The formation energy is relative to bcc Ba, hcp Mg, fcc Ag and tetragonal In.", "Our list of phases has no other structure of this formula, so none was compared."], "values": {"formation_energy_eV_per_atom": -0.323, "energy_above_hull_meV_per_atom": 68, "cohesive_energy_eV_per_atom": 2.77, "band_gap_eV": 0.0, "states_at_fermi_level_per_eV_per_atom": 0.7, "unenhanced_sommerfeld_coefficient_mJ_per_K2_per_mol_of_atoms": 1.64, "density_g_per_cm3": 6.63, "volume_Å3_per_atom": 26.91, "magnetic_order": "none", "dimensions_of_bonding": 3, "is_polar": false, "nearest_neighbours_Å": {"Ag–In": 2.81, "Mg–Ag": 2.83, "Ba–Ag": 3.67}, "neighbours": {"Ba": "8 Ag (4 at 3.67 and 4 at 3.75 Å), 6 In (4 at 3.71 and 2 at 3.79 Å) and 2 Mg at 3.79 Å", "Mg": "4 Ag at 2.83 Å, 4 In at 3.46 Å and 4 Ba at 3.79 Å [distorted cuboctahedron]", "Ag1 and Ag2": "4 In at 2.81 Å, 4 Ag at 3.46 Å and 4 Ba at 3.67 Å", "Ag3": "3 In (1 at 2.81 and 2 at 2.83 Å), 2 Mg at 2.83 Å and 4 Ba at 3.75 Å", "In1": "4 Ag at 2.83 Å, 4 Mg at 3.46 Å and 4 Ba at 3.79 Å [distorted cuboctahedron]", "In2": "5 Ag at 2.81 Å and 4 Ba at 3.71 Å"}, "lowest_mixture_of_other_formulas": [{"formula": "BaIn2", "space_group": "Imma", "share_of_atoms": 0.45, "formation_energy_eV_per_atom": -0.655, "structure_is_from": "the Materials Project"}, {"formula": "MgAg3", "space_group": "Cmcm", "share_of_atoms": 0.4, "formation_energy_eV_per_atom": -0.13, "structure_is_by_analogy": true}, {"formula": "BaAg2", "space_group": "P6/mmm", "share_of_atoms": 0.15, "formation_energy_eV_per_atom": -0.291, "structure_is_from": "the Materials Project"}], "energy_above_that_mixture_meV_per_atom": 68}, "structure": {"cell": {"a": 4.891, "c": 11.252}, "sites": [["Ba", "2g", 0, 0.5, 0.2573], ["Mg", "1a", 0, 0, 0], ["Ag", "1c", 0.5, 0.5, 0.5], ["Ag", "1d", 0, 0, 0.5], ["Ag", "2g", 0, 0.5, 0.8726], ["In", "1b", 0.5, 0.5, 0], ["In", "2g", 0, 0.5, 0.6226]], "relaxed_in": "r²SCAN", "before_relaxation": {"source": "a calculated one from the Alexandria database", "space_group": "P-4m2", "cell": {"a": 4.679, "c": 12.513}, "sites": [["Ba", "2g", 0, 0.5, 0.2532], ["Mg", "1a", 0, 0, 0], ["Ag", "1c", 0.5, 0.5, 0.5], ["Ag", "1d", 0, 0, 0.5], ["Ag", "2g", 0, 0.5, 0.8622], ["In", "1b", 0.5, 0.5, 0], ["In", "2g", 0, 0.5, 0.6309]]}}, "notes_on_the_results": {"notes": ["DFT reaches this structure both by itself and after a learned potential has taken the relaxation's first steps. No distortion of lower symmetry was looked for, except any that an order of spins or orbitals brings, so the crystal may be unstable against one.", "The BaAg₂ in the mixture lies 7 meV per atom below a measured form, which is in space group Imma (COD 2009180).", "No lower state came from starting with parallel spins."]}, "run_times": {"relaxation_and_ground_state": ["The learned potential PET-MAD, first guess at the structure, which DFT may not use (10 atoms): 14 s on 4 vCPUs (AMD EPYC).", "r²SCAN single point, 6 runs (10 atoms): from 15 s (128 k-points, light settings) to 27 s (294 k-points) on 4 vCPUs (AMD EPYC), summing to 2.1 min.", "r²SCAN relaxation, 3 runs (10 atoms, 144 k-points): from 8 s (5 steps) to 18 s (7 steps) on 16 vCPUs (AMD EPYC), summing to 37 s.", "r²SCAN relaxation (10 atoms, 64 k-points, 4 steps): 21 s on 4 vCPUs (Intel Xeon).", "r²SCAN single point with band energies (10 atoms, 192 k-points, bands at 104 k-points): 15 s on 16 vCPUs (AMD EPYC).", "Together these used 25 vCPU-minutes."]}}